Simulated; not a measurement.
{"formula": "Mg2Rh5Si3", "space_group": "Cmc2_1", "property": "relaxed structure and formation energy", "method": {"name": "r²SCAN", "program": "dft", "known_error": "On alloys and other crystals with few anions or none in our tests, it missed measured formation enthalpies by 0.05 eV per atom and volumes by 1.5% on average. Its competing phases and elements may have used any of our builds. Put on one zero, their energies agreed within 0.13 meV per atom in nine of ten, but about one magnetic run in fifty ended in another state."}, "notes": ["A learned potential took the relaxation's first steps, and DFT finished it. No distortion of lower symmetry was looked for, except any that an order of spins or orbitals brings, so the crystal may be unstable against one.", "The hull is built from a list of measured and predicted phases of these elements, in the same method. Most of those were relaxed by a learned potential and then loosely by DFT, which in a few left the potential's cell as it was.", "In our tests the cohesive energies of 22 transition metals missed by 0.4 eV per atom on average, and a compound carries its elements' errors in proportion.", "The states at the Fermi level are averaged over about 0.1 eV.", "A label such as Mg1 counts that element's sites, in the structure's order.", "The formation energy is relative to hcp Mg, fcc Rh and diamond Si.", "Our list of phases has no other structure of this formula, so none was compared."], "values": {"formation_energy_eV_per_atom": -0.762, "energy_above_hull_meV_per_atom": 49, "cohesive_energy_eV_per_atom": 5.23, "band_gap_eV": 0.0, "states_at_fermi_level_per_eV_per_atom": 0.41, "unenhanced_sommerfeld_coefficient_mJ_per_K2_per_mol_of_atoms": 0.98, "density_g_per_cm3": 7.56, "volume_Å3_per_atom": 14.23, "magnetic_order": "none", "dimensions_of_bonding": 3, "is_polar": true, "nearest_neighbours_Å": {"Rh–Si": 2.32, "Mg–Si": 2.61, "Mg–Rh": 2.68}, "neighbours": {"Mg1": "5 Si (1 at 2.61, 2 at 2.72 and 2 at 2.79 Å), 6 Rh at 2.75 to 2.92 Å and 2 Mg at 3.08 Å", "Mg2": "11 Rh at 2.68 to 3.30 Å and 7 Si at 2.88 to 3.35 Å", "Rh1": "3 Si (2 at 2.35 and 1 at 2.44 Å), 5 Rh (1 at 2.77, 2 at 2.92 and 2 at 2.93 Å) and 4 Mg (1 at 2.78, 2 at 2.84 and 1 at 2.92 Å)", "Rh2": "4 Si (1 at 2.34, 1 at 2.35 and 2 at 2.46 Å), 6 Rh at 2.71 to 3.28 Å and 3 Mg (2 at 2.74 and 1 at 3.30 Å)", "Rh3": "3 Si (1 at 2.32 and 2 at 2.42 Å), 3 Mg (2 at 2.68 and 1 at 3.28 Å) and 7 Rh at 2.71 to 3.28 Å", "Rh4": "4 Si (1 at 2.34, 1 at 2.49 and 2 at 2.55 Å), 7 Rh at 2.81 to 3.09 Å and 2 Mg at 3.15 and 3.16 Å", "Rh5": "4 Si (1 at 2.35, 1 at 2.45 and 2 at 2.46 Å), 5 Mg (2 at 2.75, 2 at 2.90 and 1 at 3.00 Å) and 3 Rh (1 at 2.81 and 2 at 2.92 Å)", "Si1": "6 Rh at 2.34 to 2.55 Å and 3 Mg (1 at 2.61 and 2 at 2.88 Å) [1 more Mg at 3.36 Å]", "Si2": "7 Rh at 2.32 to 2.46 Å", "Si3": "5 Rh (3 at 2.35, 1 at 2.45 and 1 at 2.49 Å) and 4 Mg (2 at 2.72 and 2 at 2.79 Å) [1 more Mg at 3.30 Å]"}, "shortest_distances_of_other_pairs_Å": {"Si–Si": 3.75}, "lowest_mixture_of_other_formulas": [{"formula": "MgRh2Si", "space_group": "Fm-3m", "share_of_atoms": 0.533, "formation_energy_eV_per_atom": -0.799, "structure_is_from": "the Materials Project"}, {"formula": "MgRh6Si4", "space_group": "P-6m2", "share_of_atoms": 0.367, "formation_energy_eV_per_atom": -0.847, "structure_is_from": "Alexandria"}, {"formula": "MgRhSi", "space_group": "Pnma", "share_of_atoms": 0.1, "formation_energy_eV_per_atom": -0.745, "structure_is_from": "OQMD"}], "energy_above_that_mixture_meV_per_atom": 49}, "structure": {"cell": {"a": 3.948, "b": 24.108, "c": 5.979}, "sites": [["Mg", "4a", 0, 0.015, 0], ["Mg", "4a", 0, 0.3302, 0.028], ["Rh", "4a", 0, 0.0954, 0.3654], ["Rh", "4a", 0, 0.204, 0.8131], ["Rh", "4a", 0, 0.2076, 0.2655], ["Rh", "4a", 0, 0.3717, 0.529], ["Rh", "4a", 0, 0.449, 0.1764], ["Si", "4a", 0, 0.1073, 0.7713], ["Si", "4a", 0, 0.2748, 0.5421], ["Si", "4a", 0, 0.4532, 0.7843]], "relaxed_in": "r²SCAN", "before_relaxation": {"source": "a calculated one from the Alexandria database", "space_group": "Cmc2_1", "cell": {"a": 3.975, "b": 24.396, "c": 6.005}, "sites": [["Mg", "4a", 0, 0.015, 0], ["Mg", "4a", 0, 0.3307, 0.0296], ["Rh", "4a", 0, 0.0953, 0.3668], ["Rh", "4a", 0, 0.2039, 0.8128], ["Rh", "4a", 0, 0.2075, 0.2684], ["Rh", "4a", 0, 0.3719, 0.5294], ["Rh", "4a", 0, 0.4497, 0.1789], ["Si", "4a", 0, 0.1074, 0.7746], ["Si", "4a", 0, 0.2752, 0.5436], ["Si", "4a", 0, 0.4529, 0.7838]]}}, "notes_on_the_results": {"notes": ["No lower state came from starting with parallel or opposed spins."]}, "run_times": {"relaxation_and_ground_state": ["The learned potential PET-MAD, first guess at the structure, which DFT may not use (20 atoms): 11 s on 4 vCPUs (AMD EPYC).", "r²SCAN single point, 2 runs (20 atoms): 42 s (40 k-points, spin-polarised) and 45 s (120 k-points, light settings) on 4 vCPUs (Intel Xeon).", "r²SCAN single point, 11 runs (20 atoms): from 14 s to 30 s (both of those: 120 k-points, spin-polarised, light settings) on 16 vCPUs, summing to 4.0 min.", "r²SCAN relaxation (20 atoms, 144 k-points, 6 steps): 28 s on 16 vCPUs (AMD EPYC).", "r²SCAN single point with band energies (20 atoms, 160 k-points, bands at 186 k-points): 45 s on 16 vCPUs (AMD EPYC).", "Together these used 89 vCPU-minutes."]}}